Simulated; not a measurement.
{"formula": "Sc3Zr2Zn3", "space_group": "Immm", "property": "electric field gradients and quadrupole couplings", "method": {"name": "r²SCAN", "program": "dft", "known_error": "In our tests on 74 crystals, 83 quadrupole couplings of various elements lay typically 10% from the measured ones, and within 25% four times in five, though small ones can be far off."}, "notes": ["The gradients are for atoms at rest. Vzz is the tensor's principal value of largest size. A coupling is the size of eQVzz/h, for the isotope's tabulated quadrupole moment Q (Stone, IAEA, INDC(NDS)-0833, 2021). A site's number counts its element's sites in the structure's order."], "caution": "Some of these results are doubtful; see the notes after them.", "values": {"sites": {"Sc1": {"Vzz_1e21_V_per_m2": -0.79, "asymmetry": 0.18, "Vzz_axis": "along a", "isotope": "45Sc", "quadrupole_coupling_size_MHz": 4.19, "highest_NQR_line_MHz": 0.895}, "Sc2": {"Vzz_1e21_V_per_m2": -1.61, "asymmetry": 0.76, "Vzz_axis": "along c", "isotope": "45Sc", "quadrupole_coupling_size_MHz": 8.55, "highest_NQR_line_MHz": 1.72}, "Zr": {"Vzz_1e21_V_per_m2": 9.08, "asymmetry": 0.29, "isotope": "91Zr", "quadrupole_coupling_size_MHz": 38.6, "highest_NQR_line_MHz": 11.4}, "Zn1": {"Vzz_1e21_V_per_m2": 0.73, "asymmetry": 0.5, "isotope": "67Zn", "quadrupole_coupling_size_MHz": 2.15, "highest_NQR_line_MHz": 0.619}, "Zn2": {"Vzz_1e21_V_per_m2": 0.42, "asymmetry": 0.99, "isotope": "67Zn", "quadrupole_coupling_size_MHz": 1.25, "highest_NQR_line_MHz": 0.33}}}, "structure": {"cell": {"a": 3.315, "b": 4.779, "c": 20.003}, "sites": [["Sc", "2a", 0, 0, 0], ["Sc", "4j", 0.5, 0, 0.3782], ["Zr", "4i", 0, 0, 0.2307], ["Zn", "2c", 0.5, 0.5, 0], ["Zn", "4j", 0.5, 0, 0.1128]], "relaxed_in": "r²SCAN", "starting_structure": "a calculated one from the Alexandria database"}, "ground_state": {"method": "r²SCAN", "program": "dft", "energy_above_hull_meV_per_atom": 35, "magnetic_order": "none"}, "notes_on_the_results": {"notes": ["At Zr, Zn1 and Zn2, a coarser mesh of k-points may change the gradient by up to a quarter, or by 0.04 × 10²¹ V/m² where it is small.", "Where the asymmetry is near 1, Vzz's sign and axis say little."]}, "run_times": {"this_property": ["r²SCAN single point with electric field gradients, 2 runs (8 atoms): 14 s (1,280 k-points) and 23 s (2,592 k-points) on 16 vCPUs (AMD EPYC)."]}}